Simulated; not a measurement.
{"formula": "HfS2", "space_group": "Fd-3m", "property": "point defect", "of": {"defect": "S vacancy"}, "method": {"name": "r²SCAN supercell at one k-point, searched from several starting structures in PBEsol, corrected for its size, and set against HSE06's band edges", "program": "VASP 6.6.1, with our DFT code for the band edges and the permittivity, and pydefect 0.10.1 for the correction", "known_error": "Seven anion vacancies' levels were 0.6 eV from measured ones on average; formation energies were 0.5 eV off for Schottky and Frenkel pairs, nearly all in halides, and a like calculation of neutral oxygen vacancies was 0.8 eV off."}, "notes": ["Charges from +2 to 0 were calculated, in a supercell of 48 atoms whose images lie 10.4 Å apart. There, at one mean-value k-point, away from Γ, VASP relaxed five defect structures with PBEsol, and then, with r²SCAN, the best at each charge that the defect held. A relaxation stops, often at its first step in the second functional, once it is predicted to gain under 4 meV more in the first or 8 meV in the second, and that gain is counted. One that runs out of steps may have up to 50 meV left. The size correction (after Kumagai and Oba) uses a static permittivity of 34."], "caution": "Some of these results are doubtful; see the notes after them.", "structure": {"origin_choice": 2, "cell": {"a": 10.359}, "sites": [["Hf", "16c", 0, 0, 0], ["S", "32e", 0.246, 0.246, 0.246]], "relaxed_in": "r²SCAN", "starting_structure": "a calculated one from the Alexandria database"}, "values": {"host_band_gap_eV": 1.43, "stable_charges": [2, 1, 0], "further_charges_may_be_stable": true, "transition_levels": [{"charges": "+2/+1", "above_valence_band_eV": 1.42, "below_conduction_band_eV": 0.02, "kind": "shallow donor"}, {"charges": "+1/0", "above_valence_band_eV": 1.43, "below_conduction_band_eV": 0.0, "kind": "shallow donor"}], "formation_energy_with_fermi_level_at_valence_band_top_eV": {"+2": -1.57, "+1": -0.16, "0": 1.27}, "formation_energy_with_fermi_level_in_mid_gap_eV": -0.14, "growth_for_these_energies": {"favours_the_defect": "most", "chemical_potentials_from_elements_at_0_K_eV": {"S": -1.92}, "in_equilibrium_with": ["solid Hf₅S₈ (structure by analogy)"]}, "opposite_growth": {"chemical_potentials_from_elements_at_0_K_eV": {"S": -0.1}, "in_equilibrium_with": ["solid HfS₃ from the Materials Project"], "adds_to_formation_energy_eV": 1.82}}, "ground_state": {"method": "r²SCAN", "program": "our DFT code", "energy_above_hull_meV_per_atom": 9, "magnetic_order": "none"}, "notes_on_the_results": {"notes": ["Aligned by the mean electrostatic potential, HSE06's valence-band top lies 0.30 eV below r²SCAN's, and its conduction-band bottom 0.16 eV above r²SCAN's, whose gap is 0.98 eV with the supercell's settings. These values leave out spin–orbit coupling, which narrows the ground state's gap by 0.05 eV. Unless it is said below, a deep level stays put while those edges move, so its depth changes by that edge's shift.", "The level (+2/+1) is shallow: no deeper state of its electron was found by a search that began in PBEsol, and a hydrogen-like model with a calculated band mass of 0.37 free-electron masses binds it by roughly 0.017 eV. The level (+1/0) is shallow: no deeper state of its electron was found by a search that began in PBEsol, and a hydrogen-like model with a calculated band mass of 0.37 free-electron masses binds it by under 0.01 eV.", "At a charge of +2, its 3 nearest Hf (at first 2.55 Å away) move about 0.35 Å outwards.", "No run was made at a negative charge, since the search stops where PBEsol shows no level of the defect's own for more electrons, so such a state isn't ruled out.", "With the Fermi level less than 0.79 eV above the valence-band top its energy is below zero, so it would form until it had pushed the Fermi level back.", "The remaining notes are on the crystal's structure and ground state.", "The crystal lies 9 meV per atom above another structure of this formula, one from the Materials Project in space group P-3m1.", "At its size, the gap in r²SCAN is typically 20 to 40% too narrow, by our tests, and can be under half the real one."]}, "run_times": {"this_property": ["Our DFT code, HSE06 single point (12 atoms, 4×4×4 k-mesh): 33 s on 16 vCPUs (AMD EPYC).", "Our DFT code, r²SCAN single point with band energies (12 atoms, 4×4×4 k-mesh, bands at 4 k-points): 11 s on 4 vCPUs (AMD EPYC).", "Our DFT code, r²SCAN DFPT Γ-point phonons, permittivity and Born charges with their ground state (12 atoms, 5×5×5 k-mesh, further k-points of its own for the field's response): 56 s on 16 vCPUs (AMD EPYC).", "pydefect, finite-size charge corrections, 4 runs: 2 to 3 s each on 4 vCPUs (AMD EPYC), summing to 11 s.", "Its runs, timed or not, include those on the perfect crystal, and any on an element, but not those behind its hull of competing phases."]}}